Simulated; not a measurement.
{"formula": "Sc4Ru2Cu", "space_group": "R-3m", "property": "Bader charges", "method": {"name": "r²SCAN, with Bader's analysis of the density", "program": "our DFT code", "known_error": "In our tests on over 100 crystals, our DFT code's and VASP's mean charges of an element differed by 0.01 e in the median, and by about 0.3 e at most, in perchlorates, where our DFT code's match a calculation with all the electrons."}, "notes": ["A Bader charge is not an oxidation state: in a salt it's usually smaller, and in an alloy it also counts how the atoms share the space.", "Our own script averages the atoms' charges, and gives any maximum of the density on a bond between two like atoms of a non-metal or metalloid to those atoms.", "Electrons between the atoms, as in an electride, count as an atom's unless the density has a maximum there."], "values": {"mean_charges_e": {"Sc": 1.41, "Ru": -2.36, "Cu": -0.94}, "mean_basin_volumes_Å3": {"Sc": 12.0, "Ru": 31.3, "Cu": 18.1}}, "structure": {"cell": {"a": 4.528, "c": 21.738}, "sites": [["Sc", "6c", 0, 0, 0.1284], ["Sc", "6c", 0, 0, 0.3794], ["Ru", "6c", 0, 0, 0.2538], ["Cu", "3a", 0, 0, 0]], "relaxed_in": "r²SCAN", "starting_structure": "a calculated one from the Alexandria database"}, "ground_state": {"method": "r²SCAN", "program": "our DFT code", "energy_above_hull_meV_per_atom": 88, "magnetic_order": "none"}, "run_times": {"this_property": ["Our DFT code, r²SCAN single point with Bader charges (7 atoms, 864 k-points): 16 s on 4 vCPUs (AMD EPYC)."]}}